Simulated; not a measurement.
{"formula": "Mg2PtZn", "space_group": "I-4m2", "property": "plasma frequency and Fermi velocity", "method": {"name": "r²SCAN", "program": "The DFT code and BoltzTraP2 26.3.1", "known_error": "In our tests on 28 metals, its plasma frequencies missed the measured ones by 13% in the median and were mostly too high, most of all in the magnets Fe and FeSn, at 1.7 and 2.6 times the measured."}, "notes": ["BoltzTraP2 interpolated the bands from 278 irreducible k-points. The sums over the Fermi surface are at 300 K, without spin–orbit coupling. The plasma frequency is Drude's, unscreened. All electrons are taken to have one mean free path λ, which isn't calculated. Correlations that make electrons heavier are left out."], "structure": {"cell": {"a": 3.935, "c": 8.22}, "sites": [["Mg", "2a", 0, 0, 0], ["Mg", "2c", 0, 0.5, 0.25], ["Pt", "2b", 0, 0, 0.5], ["Zn", "2d", 0, 0.5, 0.75]], "relaxed_in": "r²SCAN", "starting_structure": "a calculated one from the Alexandria database"}, "values": {"plasma_frequency_eV": 6.36, "rms_fermi_velocity_1e5_m_per_s": 10.1, "resistivity_times_mean_free_path_1e-16_ohm_m2": 12.6, "lowest_plasma_frequency_eV": 5.36, "highest_plasma_frequency_eV": 6.81, "resistivity_times_mean_free_path_along_best_axis_1e-16_ohm_m2": 11.6, "resistivity_times_mean_free_path_along_worst_axis_1e-16_ohm_m2": 15.3}, "ground_state": {"method": "r²SCAN", "program": "dft", "energy_above_hull_meV_per_atom": 64, "magnetic_order": "none"}, "notes_on_the_results": {"notes": ["The plasma frequency is 6.81 eV in the ab plane and 5.36 along c, with a root mean square of 6.36. On their own k-mesh, these sums have 0.24 states per eV and atom at the Fermi level.", "The resistivity times λ is 11.6 × 10⁻¹⁶ Ω m² in the ab plane and 15.3 along c, with a harmonic mean of 12.6.", "The remaining notes are on the crystal's structure and ground state.", "The crystal lies 64 meV per atom above another structure of this formula, one built by analogy with a form of Mg₂RhZn, in space group Cmcm."]}, "run_times": {"this_property": ["r²SCAN single point with band energies, 3 runs (4 atoms, 800 k-points): from 9 s (bands at 114 k-points) to 20 s (bands at 320 k-points) on 4 vCPUs (Intel Xeon), summing to 45 s.", "BoltzTraP2, band interpolation and Boltzmann transport, 2 runs (4 atoms, 3 bands): 6 s (114 irreducible k-points) and 6 s (278 irreducible k-points) on 4 vCPUs (AMD EPYC).", "Together these used 3.8 vCPU-minutes."]}}